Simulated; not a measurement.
{"formula": "In4Sn4Bi", "space_group": "I4/mmm", "property": "optical response and colour of a metal", "method": {"name": "r²SCAN", "program": "dft", "known_error": "In our tests on 21 metals, its reflectance near 633 nm missed the measured one by 4 percentage points in the median, but by 19 to 28 in copper, TiN and AuAl₂, and in an earlier test by 38 in VN."}, "notes": ["The spectrum is that of independent particles, without local fields or spin–orbit coupling. The free electrons' damping isn't calculated, but taken as 0.1 eV. The transitions between bands are smeared by 0.1 eV, and their lifetimes, which would smooth peaks and dips, are left out.", "A reflectance is a flat surface's at normal incidence, and the colour is that of its mirror reflection in daylight. They and ε are means over polarisations. The film is free-standing and has that mean ε, and the sunlight is AM1.5G. The sphere is far smaller than the wavelength, and a value for a range is a mean over photon energy. The dip is the lowest clear local minimum from 390 to 750 nm, and its place is only rough.", "The lowest plasmon is taken as the first energy at which ε₁ rises through zero with an ε₂ under 2, or under 5 if that zero is sharp. The strongest peak of energy loss can lie far higher. Over 8 eV ε₁ often grazes zero, so the plasmon can be many eV wide, and another zero could have counted. Its energy hasn't been tested against measurement.", "The remaining notes are on the crystal's structure and ground state.", "r²SCAN puts grey tin, the reference for Sn, about 0.1 eV per atom too far below white tin, the metal (against the real difference in Mehl et al., arXiv:2010.07168). So a metal's formation energy can be about 0.1 eV too high for each Sn atom, as our fit to measured intermetallics also finds, with a wide scatter. That changes its energy above the hull only where elemental Sn is a competing phase."], "structure": {"cell": {"a": 9.958, "c": 5.001}, "sites": [["In", "8i", 0.3362, 0, 0], ["Sn", "8h", 0.3314, 0.3314, 0], ["Bi", "2a", 0, 0, 0]], "relaxed_in": "r²SCAN", "starting_structure": "a calculated one from the Alexandria database"}, "values": {"unscreened_plasma_energy_of_free_electrons_eV": 7.74, "polarisation_of_plasmon_and_onset": "none, as they are those of the mean ε", "lowest_plasmon_eV": 12.06, "interband_onset_eV": null, "reflectance_percent": {"450 nm": 86, "550 nm": 86, "633 nm": 85, "650 nm": 85}, "permittivity_at_633_nm": {"ε1": -41, "ε2": 28}, "dip_in_reflectance": {"wavelength_nm": 740, "reflectance_percent": 83}, "interband_ε2": {"0.5 eV": 177, "0.75 eV": 107, "1 eV": 80, "1.25 eV": 50, "1.5 eV": 40, "2 eV": 26, "3 eV": 7.7, "5 eV": 1.5}, "plasmonic_quality_−ε1/ε2_at_633_nm": 1.5, "colour_CIELAB": {"L*": 94, "a*": 0, "b*": 0, "C*": 0}, "sunlight_absorbed_by_an_opaque_piece_percent": 14, "daylight_through_a_10_nm_film_percent": 11, "width_of_hyperbolic_range_eV": 0.0, "absorption_of_a_small_sphere_in_water_um2_per_um3": {"400 to 700 nm": 4.6, "700 to 1350 nm": 1.4}, "mean_interband_ε2_from_800_to_2500_nm": 84}, "ground_state": {"method": "r²SCAN", "program": "dft", "energy_above_hull_meV_per_atom": 147, "magnetic_order": "none"}, "notes_on_the_results": {"notes": ["The free electrons' plasma energy is 7.74 eV (7.8 across c and 7.7 along c). With the transitions between bands, the lowest plasmon lies at 12.06 eV, where the mean ε₁ rises through zero and ε₂, with the free electrons' part, is 0.22.", "The mean ε₂ of the transitions between bands is already over 1 at 0.3 eV, the lowest energy that is looked at, so no onset is given. A clear window, in which it stays under 1 just above the plasmon, is looked for only where the plasmon lies under 5 eV.", "The absorption of a small sphere of it in water has no strong, clear peak between 0.5 and 5 eV, but rises to 58 μm² per μm³ by 5 eV. The sphere's plasmon needs ε₁ near −3.5 and a small ε₂."]}, "run_times": {"this_property": ["r²SCAN single point with independent-particle optics (9 atoms, 320 k-points, 80-point k-mesh for the optics, 134 bands, k·p interpolation between the k-points): 73 s on 4 vCPUs (AMD EPYC)."]}}